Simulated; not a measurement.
{"formula": "Mo6Co6C", "space_group": "Fd-3m", "property": "magnetic ground state among collinear orders", "method": {"name": "r²SCAN", "program": "dft", "known_error": "On metals of V to Ni other than oxides and halides in our tests, it told rightly whether a magnet has a net moment or is an antiferromagnet in 82 of 96, made strong magnets' net moments 14% too large on average, and gave moments to 13 of 22 that have no magnetic order. Its competing phases and elements may have used one too. Put on one zero, their energies agreed within 0.13 meV per atom in nine of ten, but about one magnetic run in fifty ended in another state."}, "notes": ["The moments are spins alone, and a site's is that within a sphere whose radius is about 0.4 of its atom's shortest bond.", "A label such as Co1 counts that element's sites, in the structure's order.", "Moments that are too large can reverse the polarisation's sign, as they do in iron.", "r²SCAN puts the magnetic metals Cr, Fe and Co too low in energy beside many of their compounds, so one that has been made can seem unstable, most of all where that element is among its competing phases.", "In our tests r²SCAN made most magnetic metals' net moments too large, a few by over half. A weak moment can be several times too large, and even a large one may not be real."], "caution": "Some of these results are doubtful; see the notes after them.", "structure": {"origin_choice": 2, "cell": {"a": 10.887}, "sites": [["Mo", "48f", 0.429, 0.125, 0.125], ["Co", "16c", 0, 0, 0], ["Co", "32e", 0.2051, 0.2051, 0.2051], ["C", "8b", 0.375, 0.375, 0.375]], "relaxed_in": "r²SCAN", "starting_structure": "a calculated one from the Materials Project"}, "values": {"magnetic_order": "ferromagnetic", "kind_of_order_is_decided_in_this_method": true, "net_moment_μB_per_formula_unit": 9.52, "magnetisation_T": 0.69, "site_moments_μB": {"Co1": 1.69, "Co2": 1.7}, "spin_polarisation_at_fermi_level_percent": -42, "list_of_orders": [{"order": "parallel spins", "energy_meV_per_magnetic_atom": 0}, {"order": "spins opposed in half of the Co1–Co2 pairs at 2.34 Å, none of the Co1–Co1 pairs at 3.85 Å and all of the Co2–Co2 pairs at 3.97 Å", "energy_meV_per_magnetic_atom": 83}, {"order": "spins opposed in half of the Co1–Co2 pairs at 2.34 Å, 2/3 of the Co1–Co1 pairs at 3.85 Å and all of the Co2–Co2 pairs at 3.97 Å", "energy_meV_per_magnetic_atom": 83}]}, "ground_state": {"method": "r²SCAN", "program": "dft", "energy_above_hull_meV_per_atom": 33}, "notes_on_the_results": {"notes": ["By their coarse meshes of k-points, the list's energies can be several meV off.", "The polarisation is averaged over about 0.1 eV, and is negative since it favours the minority spin.", "This is the lowest state found from ten collinear starts. The list's distances and energies, per Co, are from rougher runs with fewer k-points, on the structure relaxed from parallel spins. With the two compared states relaxed and with the full k-points, the best other state lies 71 meV per Co higher. The list leaves out further states, from +125 up."]}}